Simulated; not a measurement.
{"formula": "TlTbP2Se6", "space_group": "P2_1", "property": "Pockels effect", "method": {"name": "r²SCAN perturbation theory for χ⁽²⁾, the Raman tensors and the Born charges, and r²SCAN+rVV10 finite displacements for the vibrations at Γ, in a clamped cell at 0 K and at low optical frequency", "program": "Our DFT code, with our own scripts for combining those by Veithen, Gonze and Ghosez's formula", "known_error": "In our tests on ten bulk crystals with gaps over 1.5 eV in r²SCAN, a main entry was typically 16% from the measured one and 0.6 to 1.3 times it, but three or four times off against films of AlN and GaN, and other entries were rougher."}, "notes": ["r is in Voigt's notation, with x, y and z along a, b and c. Symmetry gives the entries that aren't listed, and all change sign in the inverted crystal.", "Each largest value is over all polarisations of the light and directions of the field. The field's sense, which isn't given, is the one that makes r positive, and its parts' signs follow that.", "A field E changes the refractive index n by −n³rE/2.", "The electrons' and the ions' parts are given for the six largest entries only.", "The values leave out spin–orbit coupling.", "The remaining notes are on the crystal's structure and ground state.", "Tb is calculated as trivalent, with its 4f electrons held in the core, so their moment and levels are left out. Its PAW file is pslibrary's, regenerated with an added f projector that was set by agreement with VASP.", "The gap in r²SCAN+rVV10 is typically 20 to 30% too narrow, by our tests.", "The ground state's values with spin–orbit coupling are our DFT code's without it, plus the changes that VASP finds in r²SCAN, since our DFT code can't add it with our PAW files that hold 4f electrons in the core."], "structure": {"cell": {"a": 6.761, "b": 7.54, "c": 10.163, "beta": 90.83}, "sites": [["Tl", "2a", 0.1824, 0, 0.4916], ["Tb", "2a", 0.2862, 0.7779, 0.9981], ["P", "2a", 0.1865, 0.2865, 0.8225], ["P", "2a", 0.3125, 0.5065, 0.7012], ["Se", "2a", 0.0917, 0.6915, 0.2601], ["Se", "2a", 0.0993, 0.7178, 0.7297], ["Se", "2a", 0.129, 0.4113, 0.0164], ["Se", "2a", 0.3517, 0.411, 0.5057], ["Se", "2a", 0.425, 0.0859, 0.8275], ["Se", "2a", 0.4267, 0.0875, 0.1752]], "relaxed_in": "r²SCAN+rVV10", "starting_structure": "a calculated one from the Materials Project"}, "values": {"largest_r_pm_per_V": 4.08, "largest_n3r_pm_per_V": 82.8, "largest_n3r_over_the_permittivity_along_the_field_pm_per_V": 7.06, "of_the_largest_r": {"light_polarised": "along b", "field": "along b", "electrons_part_pm_per_V": 2.85, "ions_part_pm_per_V": 1.23, "clamped_permittivity_along_the_field": 11.7, "vibrations_that_give_most": [{"frequency_cm-1": 86, "part_pm_per_V": 1.15, "kinetic_energy": "66% on Se and 28% on Tb"}, {"frequency_cm-1": 64, "part_pm_per_V": 0.48, "kinetic_energy": "75% on Se and 13% on Tb"}, {"frequency_cm-1": 222, "part_pm_per_V": 0.42, "kinetic_energy": "96% on Se"}]}, "r_pm_per_V": {"r22": -4.08, "r61": -0.92, "r43": -0.4, "r12": -0.4, "r63": 0.37, "r32": -0.35, "r41": 0.23, "r52": 0.13}, "electrons_parts_pm_per_V": {"r22": -2.85, "r61": -0.27, "r43": -0.78, "r12": -0.27, "r63": 0.15, "r32": -0.76}, "ions_parts_pm_per_V": {"r22": -1.23, "r61": -0.65, "r43": 0.38, "r12": -0.13, "r63": 0.21, "r32": 0.41}, "refractive_indices_for_light_polarised": {"along b": 2.728, "at θ = 61° from z and φ = 180° from x": 2.728, "at θ = 29° from z and φ = 0° from x": 2.771}}, "ground_state": {"method": "r²SCAN+rVV10", "program": "our DFT code", "energy_above_hull_meV_per_atom": 0, "magnetic_order_without_4f_moments": "none"}, "notes_on_the_results": {"notes": ["The electrons' response keeps r²SCAN's own gap, which is about 1.7 eV on its k-mesh, though a mesh can miss the band edges. The cell is clamped, as above its acoustic resonances, so the part that a piezoelectric strain adds is left out.", "The product n³r is largest for about the same light and field as r.", "The ratio of n³r to the clamped permittivity along the field is largest for about the same light and field as r.", "The tests that give the known error had no compound of Tl or Tb."]}, "run_times": {"this_property": ["Our DFT code, r²SCAN DFPT Raman tensors and χ⁽²⁾ with their ground state (20 atoms, 36 k-points, 288-point k-mesh for the field's response in a reduced basis): 91 min on 32 vCPUs (Intel Xeon).", "Our DFT code, r²SCAN+rVV10 finite-difference Γ-point phonons with their ground state (20 atoms, 36 k-points): 76 min on 16 vCPUs (Intel Xeon).", "Our DFT code, r²SCAN DFPT permittivity and Born charges with their ground state (20 atoms, 36 k-points, 4×4×4 k-mesh for the field's response in a reduced basis): 7.8 min on 16 vCPUs (Intel Xeon).", "Together these used 71 vCPU-hours."]}}